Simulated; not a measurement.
{"formula": "Co8RhS8", "space_group": "Fm-3m", "property": "phonon-limited electrical resistivity", "method": {"name": "An attempt at harmonic phonons and their coupling to each spin's electrons by linear response in PBEsol, without spin–orbit coupling", "program": "dft", "known_error": "It leaves out magnons and disorder of the spins, and in our tests it gave 0.24 to 0.79 times the measured resistivities of seven magnets that are ordered at 300 K, and Fe's current a polarisation of 21%, against 77% measured in a film (arXiv:2412.20531)."}, "notes": ["It's in PBEsol since the DFT code's linear response in r²SCAN doesn't take magnets.", "The remaining notes are on the crystal's structure and ground state.", "r²SCAN puts the magnetic metals Cr, Fe and Co too low in energy beside many of their compounds, so this crystal's energy above the hull may be too high."], "caution": "The crystal's structure or ground state is in some doubt; see the notes after the results.", "values": {"resistivity_300K_microohm_cm": null}, "structure": {"cell": {"a": 9.83}, "sites": [["Co", "32f", 0.3739, 0.3739, 0.3739], ["Rh", "4a", 0, 0, 0], ["S", "8c", 0.25, 0.25, 0.25], ["S", "24e", 0.2438, 0, 0]], "relaxed_in": "r²SCAN", "starting_structure": "a calculated one from the Materials Project"}, "ground_state": {"method": "r²SCAN", "program": "dft", "energy_above_hull_meV_per_atom": 12, "magnetic_order": "antiferromagnetic", "kind_of_order_is_decided_in_this_method": false}, "notes_on_the_results": {"notes": ["No value is given. PBEsol loses its moments, so the response would be of another state than the ground state's. Either state may be the real one.", "The remaining notes are on the crystal's structure and ground state.", "The magnetic order is undecided, since the lowest states are too close to rank with confidence. DFT often gives a metal weak moments that the real one lacks, so this one's may not be real."]}, "run_times": {"this_property": ["PBEsol single point, 2 runs (17 atoms, spin-polarised): 28 s (75 k-points) and 74 s (7×7×7 k-mesh) on 4 vCPUs (AMD EPYC).", "PBEsol relaxation, 2 runs (17 atoms): 9 s (7×7×7 k-mesh, 2 steps) and 10 s (200 k-points, 6 steps) on 16 vCPUs (AMD EPYC).", "Together these used 12 vCPU-minutes."]}}